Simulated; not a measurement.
{"formula": "LiMn4O8", "space_group": "P2_12_12_1", "property": "phonon spectrum", "method": {"name": "harmonic phonons by finite displacements in r²SCAN+U", "program": "The DFT code for the forces and phonopy 4.13 for the interpolation, with our own scripts for the force constants and sums", "known_error": "In our tests of r²SCAN on magnetic insulators, mostly with a U, the highest optical frequency at Γ, without any longitudinal shift, was typically 1% from the measured one and at worst 35% (17 crystals), and the entropy, which lacks the spins' part, up to 22% too low (4)."}, "notes": ["The force constants are from frozen waves at 8 distinct wavevectors, on a superlattice that is at least 16 Å across.", "The LO–TO splitting is from Born charges and ε∞ found by perturbation theory with PBEsol+U, on the crystal as relaxed in PBEsol+U, with a U of 3.9 eV on Mn, so the longitudinal modes and the highest frequency are less sure than the rest.", "The optical frequencies at Γ are without the shift of the longitudinal modes.", "The sums over the modes are given whether or not the crystal survives to each temperature, and leave out anharmonicity, thermal expansion and the spins' part.", "An instability between the calculated wavevectors could be missed, as could a weak one to a uniform strain.", "The Debye temperature is that of a Debye spectrum with the same mean frequency, and can lie far from the usual one, which rests on the sound waves.", "The dispersion's lines are in the reciprocal axes of the conventional cell, and run from Γ up to the wave that doubles the primitive cell. A point with * is interpolated, which is least sure for the lowest branches, and can make a real mode imaginary. At ζ = 0 the longitudinal modes have their shift for that direction. Only the lowest and the highest modes are listed, and … stands for the rest.", "Wavevectors q are in the reciprocal axes of the conventional cell.", "The remaining notes are on the crystal's structure and ground state.", "In our tests on oxides, the gap in r²SCAN with a U missed measured ones by 0.5 eV on average, and was about as often too wide as too narrow.", "r²SCAN+U can choose the wrong magnetic order, or give one to a crystal that really has none.", "With a U, an order of the d orbitals can distort a crystal far more than it really does."], "caution": "Some of these results are doubtful; see the notes after them.", "values": {"has_imaginary_modes": false, "highest_frequency_cm-1": 689, "optical_frequencies_at_gamma_cm-1": [107, 115, 120, 120, 121, 130, 160, 161, 163, 165, 175, 178, 178, 178, 191, 196, 203, 208, 217, 218, 224, 226, 234, 240, 245, 245, 249, 259, 278, 279, 282, 283, 284, 291, 301, 305, 310, 321, 324, 328, 339, 344, 345, 348, 355, 359, 366, 369, 373, 376, 378, 379, 381, 385, 386, 388, 392, 396, 398, 399, 404, 410, 413, 413, 419, 427, 428, 430, 435, 436, 440, 440, 446, 456, 457, 457, 461, 461, 462, 462, 471, 472, 473, 473, 476, 476, 482, 483, 489, 490, 493, 494, 499, 500, 500, 502, 503, 503, 506, 507, 507, 509, 512, 514, 517, 518, 520, 520, 524, 533, 535, 539, 547, 552, 552, 555, 559, 560, 563, 574, 579, 579, 584, 585, 590, 590, 592, 594, 599, 601, 603, 607, 608, 610, 614, 614, 615, 616, 617, 621, 621, 627, 629, 633, 637, 638, 643, 644, 644, 646, 660, 665, 667], "highest_longitudinal_frequency_at_gamma_cm-1": 677, "frequencies_at_zone_boundary_cm-1": {"q = (0, 0, 1/2)": [79, 79, 80, 80, 124, 124, 144, 144, 149, 149, 152, 152, 156, 156, 163, 163, 166, 166, 199, 199, 208, 208, 214, 214, 226, 226, 240, 240, 251, 251, 278, 278, 285, 285, 287, 287, 298, 298, 306, 306, 326, 326, 338, 338, 348, 348, 358, 358, 360, 360, 369, 369, 372, 372, 379, 379, 383, 383, 390, 390, 396, 396, 399, 399, 410, 410, 421, 421, 427, 427, 438, 438, 445, 445, 450, 450, 455, 455, 457, 457, 464, 464, 465, 465, 473, 473, 483, 483, 488, 488, 491, 491, 492, 492, 498, 498, 499, 499, 503, 503, 507, 507, 508, 508, 514, 514, 518, 518, 522, 522, 524, 524, 535, 535, 546, 546, 555, 555, 556, 556, 562, 562, 569, 569, 573, 573, 589, 589, 593, 593, 597, 597, 604, 604, 612, 612, 617, 617, 620, 620, 623, 623, 628, 628, 635, 635, 641, 641, 643, 643, 646, 646, 659, 659, 669, 669], "q = (1/2, 1/2, 0)": [80, 80, 100, 100, 118, 118, 128, 128, 150, 150, 150, 150, 160, 160, 162, 162, 177, 177, 180, 180, 210, 210, 223, 223, 234, 234, 237, 237, 242, 242, 261, 261, 285, 285, 294, 294, 313, 313, 318, 318, 331, 331, 335, 335, 345, 345, 346, 346, 355, 355, 359, 359, 369, 369, 373, 373, 384, 384, 388, 388, 395, 395, 401, 401, 416, 416, 422, 422, 439, 439, 443, 443, 443, 443, 450, 450, 457, 457, 457, 457, 462, 462, 462, 462, 474, 474, 476, 476, 488, 488, 491, 491, 493, 493, 500, 500, 502, 502, 504, 504, 506, 506, 507, 507, 515, 515, 515, 515, 521, 521, 530, 530, 531, 531, 535, 535, 551, 551, 558, 558, 559, 559, 562, 562, 567, 567, 575, 575, 593, 593, 595, 595, 604, 604, 607, 607, 611, 611, 612, 612, 623, 623, 626, 626, 641, 641, 642, 642, 649, 649, 656, 656, 681, 681, 686, 686], "q = (1/2, 0, 0)": [83, 83, 86, 86, 127, 127, 144, 144, 149, 149, 152, 152, 154, 154, 167, 167, 178, 178, 192, 192, 199, 199, 216, 216, 220, 220, 224, 224, 257, 257, 262, 262, 286, 286, 290, 290, 306, 306, 316, 316, 329, 329, 335, 335, 346, 346, 352, 352, 359, 359, 366, 366, 375, 375, 379, 379, 382, 382, 390, 390, 394, 394, 407, 407, 415, 415, 424, 424, 428, 428, 436, 436, 441, 441, 451, 451, 453, 453, 454, 454, 463, 463, 466, 466, 472, 472, 482, 482, 488, 488, 492, 492, 494, 494, 499, 499, 502, 502, 503, 503, 503, 503, 507, 507, 515, 515, 518, 518, 521, 521, 526, 526, 541, 541, 545, 545, 548, 548, 556, 556, 559, 559, 564, 564, 568, 568, 585, 585, 594, 594, 596, 596, 608, 608, 611, 611, 614, 614, 617, 617, 625, 625, 628, 628, 633, 633, 641, 641, 645, 645, 651, 651, 664, 664, 684, 684], "q = (0, 1/2, 0)": [83, 83, 86, 86, 127, 127, 144, 144, 146, 146, 154, 154, 156, 156, 167, 167, 180, 180, 191, 191, 198, 198, 210, 210, 223, 223, 225, 225, 256, 256, 265, 265, 285, 285, 293, 293, 309, 309, 314, 314, 329, 329, 330, 330, 347, 347, 352, 352, 359, 359, 367, 367, 375, 375, 381, 381, 387, 387, 389, 389, 391, 391, 409, 409, 414, 414, 424, 424, 427, 427, 435, 435, 442, 442, 448, 448, 457, 457, 457, 457, 463, 463, 466, 466, 471, 471, 479, 479, 485, 485, 491, 491, 492, 492, 499, 499, 503, 503, 504, 504, 505, 505, 509, 509, 514, 514, 516, 516, 524, 524, 526, 526, 535, 535, 544, 544, 547, 547, 554, 554, 563, 563, 563, 563, 572, 572, 586, 586, 594, 594, 600, 600, 607, 607, 607, 607, 613, 613, 619, 619, 624, 624, 627, 627, 633, 633, 641, 641, 645, 645, 650, 650, 664, 664, 686, 686], "q = (1/2, 1/2, 1/2)": [88, 88, 88, 88, 92, 92, 92, 92, 154, 154, 154, 154, 186, 186, 186, 186, 191, 191, 191, 191, 198, 198, 198, 198, 238, 238, 238, 238, 254, 254, 254, 254, 289, 289, 289, 289, 313, 313, 313, 313, 326, 326, 326, 326, 344, 344, 344, 344, 360, 360, 360, 360, 371, 371, 371, 371, 389, 389, 389, 389, 398, 398, 398, 398, 419, 419, 419, 419, 436, 436, 436, 436, 450, 450, 450, 450, 456, 456, 456, 456, 464, 464, 464, 464, 476, 476, 476, 476, 490, 490, 490, 490, 494, 494, 494, 494, 500, 500, 500, 500, 506, 506, 506, 506, 514, 514, 514, 514, 521, 521, 521, 521, 539, 539, 539, 539, 555, 555, 555, 555, 560, 560, 560, 560, 575, 575, 575, 575, 588, 588, 588, 588, 605, 605, 605, 605, 612, 612, 612, 612, 623, 623, 623, 623, 634, 634, 634, 634, 670, 670, 670, 670, 680, 680, 680, 680], "q = (0, 1/2, 1/2)": [90, 90, 101, 101, 120, 120, 129, 129, 150, 150, 153, 153, 160, 160, 165, 165, 183, 183, 186, 186, 203, 203, 214, 214, 221, 221, 233, 233, 242, 242, 256, 256, 292, 292, 292, 292, 311, 311, 312, 312, 330, 330, 332, 332, 351, 351, 355, 355, 362, 362, 362, 362, 375, 375, 376, 376, 382, 382, 390, 390, 398, 398, 400, 400, 419, 419, 419, 419, 431, 431, 442, 442, 442, 442, 450, 450, 451, 451, 455, 455, 461, 461, 462, 462, 476, 476, 482, 482, 489, 489, 491, 491, 493, 493, 494, 494, 502, 502, 503, 503, 506, 506, 510, 510, 513, 513, 517, 517, 524, 524, 526, 526, 537, 537, 538, 538, 548, 548, 550, 550, 556, 556, 566, 566, 577, 577, 585, 585, 591, 591, 592, 592, 603, 603, 604, 604, 614, 614, 617, 617, 621, 621, 627, 627, 645, 645, 647, 647, 650, 650, 652, 652, 669, 669, 679, 679], "q = (1/2, 0, 1/2)": [92, 92, 99, 99, 121, 121, 128, 128, 149, 149, 155, 155, 159, 159, 163, 163, 184, 184, 185, 185, 203, 203, 213, 213, 221, 221, 235, 235, 245, 245, 254, 254, 290, 290, 294, 294, 305, 305, 316, 316, 331, 331, 333, 333, 348, 348, 355, 355, 362, 362, 365, 365, 375, 375, 376, 376, 382, 382, 382, 382, 400, 400, 403, 403, 416, 416, 420, 420, 434, 434, 437, 437, 444, 444, 446, 446, 450, 450, 457, 457, 464, 464, 466, 466, 476, 476, 478, 478, 489, 489, 489, 489, 493, 493, 498, 498, 501, 501, 503, 503, 504, 504, 507, 507, 517, 517, 518, 518, 526, 526, 527, 527, 536, 536, 538, 538, 546, 546, 555, 555, 557, 557, 564, 564, 571, 571, 582, 582, 594, 594, 595, 595, 601, 601, 605, 605, 613, 613, 616, 616, 620, 620, 627, 627, 644, 644, 646, 646, 652, 652, 655, 655, 669, 669, 676, 676]}, "dispersion_cm-1": {"(ζ, 0, 0)": {"ζ = 0": [0, 0, 0, 107, 115, 120, 120, 121, 130, 160, 161, 163, 165, 175, 178, 178, 178, 191, "…", 646, 660, 665, 667, 675], "ζ = 1/4*": [44, 47, 67, 109, 113, 123, 125, 131, 136, 159, 160, 162, 164, 169, 170, "…", 649, 661, 665, 676, 680], "ζ = 1/2": [83, 83, 86, 86, 127, 127, 144, 144, 149, 149, 152, 152, 154, 154, 167, 167, 178, 178, 192, 192, 199, 199, 216, 216, 220, 220, 224, 224, 257, 257, "…", 641, 641, 645, 645, 651, 651, 664, 664, 684, 684]}, "(0, ζ, 0)": {"ζ = 0": [0, 0, 0, 107, 115, 120, 120, 121, 130, 160, 161, 163, 165, 175, 178, 178, 178, "…", 646, 660, 665, 667, 677], "ζ = 1/4*": [44, 46, 67, 111, 112, 121, 125, 132, 136, 159, 161, 162, 163, 170, 172, "…", 647, 661, 666, 677, 682], "ζ = 1/2": [83, 83, 87, 87, 127, 127, 144, 144, 146, 146, 154, 154, 156, 156, 167, 167, 180, 180, 191, 191, 198, 198, 210, 210, 223, 223, 225, 225, 256, 256, "…", 641, 641, 645, 645, 650, 650, 664, 664, 686, 686]}, "(0, 0, ζ)": {"ζ = 0": [0, 0, 0, 107, 115, 120, 120, 121, 130, 160, 161, 163, 165, 175, 178, 178, 178, 191, "…", 646, 650, 660, 665, 668], "ζ = 1/4*": [42, 43, 65, 102, 106, 128, 128, 131, 135, 159, 160, 161, 163, 168, 170, "…", 646, 654, 661, 667, 669], "ζ = 1/2": [79, 79, 80, 80, 124, 124, 144, 144, 149, 149, 151, 151, 156, 156, 163, 163, 166, 166, 199, 199, 208, 208, 214, 214, 226, 226, 240, 240, 251, 251, "…", 641, 641, 643, 643, 646, 646, 659, 659, 669, 669]}}, "density_of_states": {"bin_width_cm-1": 40, "percent_of_modes": [0, 1, 3, 4, 5, 4, 3, 5, 6, 8, 6, 10, 13, 8, 7, 10, 5, 1]}, "mean_frequency_cm-1": 425, "mean_frequency_by_element_cm-1": {"Li": 398, "Mn": 321, "O": 480}, "debye_temperature_of_the_mean_frequency_K": 815, "widest_gap_cm-1": 0, "zero_point_energy_meV_per_atom": 79.0, "vibrational_free_energy_meV_per_atom": {"50 K": 79, "100 K": 78, "200 K": 73, "298 K": 62, "600 K": -5, "1000 K": -149}, "vibrational_entropy_J_per_K_mol_atoms": {"50 K": 0.5, "100 K": 2.2, "200 K": 7.8, "298 K": 13.8, "600 K": 28.2, "1000 K": 40.2}, "isochoric_heat_capacity_J_per_K_mol_atoms": {"50 K": 1.2, "100 K": 4.5, "200 K": 12.5, "298 K": 17.5, "600 K": 22.7, "1000 K": 24.1}, "isochoric_specific_heat_at_298_K_J_per_g_K": 0.642, "mean_on_site_force_constant_N_per_m": {"Li": 67, "Mn": 421, "O": 235}, "rms_displacement_along_one_axis_at_298_K_Å": {"Li": 0.101, "Mn": 0.061, "O": 0.071}, "rms_displacement_along_one_axis_at_0_K_Å": {"Li": 0.08, "Mn": 0.036, "O": 0.051}, "rms_displacement_by_axis_at_298_K_Å": {"Li": {"a": 0.101, "b": 0.1, "c": 0.102}, "Mn": {"a": 0.061, "b": 0.061, "c": 0.062}, "O": {"a": 0.071, "b": 0.07, "c": 0.072}}}, "structure": {"cell": {"a": 8.079, "b": 8.092, "c": 8.36}, "sites": [["Li", "4a", 0.0052, 0.0047, 0.4991], ["Mn", "4a", 0.1205, 0.8719, 0.8741], ["Mn", "4a", 0.1216, 0.1263, 0.1249], ["Mn", "4a", 0.1251, 0.3825, 0.3658], ["Mn", "4a", 0.127, 0.6243, 0.614], ["O", "4a", 0.1043, 0.8994, 0.1342], ["O", "4a", 0.1051, 0.111, 0.8994], ["O", "4a", 0.1155, 0.616, 0.3865], ["O", "4a", 0.1162, 0.3894, 0.5931], ["O", "4a", 0.1346, 0.631, 0.8466], ["O", "4a", 0.1359, 0.1473, 0.3553], ["O", "4a", 0.1371, 0.3676, 0.1348], ["O", "4a", 0.1456, 0.8572, 0.6197]], "relaxed_in": "r²SCAN+U (U = 1.7 eV on Mn)", "starting_structure": "a measured one from the Crystallography Open Database"}, "ground_state": {"method": "r²SCAN+U", "program": "dft", "energy_above_hull_meV_per_atom": 34, "magnetic_order": "antiferromagnetic"}, "notes_on_the_results": {"notes": ["The zone's boundary is listed only where a wave doubles the cell. The softest mode there has 64% of its kinetic energy on Mn and 35% on O.", "The spectrum has no gap wider than 6 cm⁻¹.", "The forces are those of its calculated antiferromagnetic order at 0 K.", "Its d or f orbitals are ordered, and how its modes split depends on which of their states the search found.", "The remaining notes are on the crystal's structure and ground state.", "The crystal's relaxation began in space group P2_13 with 52 atoms in the primitive cell, and didn't keep that symmetry."]}, "run_times": {"this_property": ["r²SCAN+U single point, 353 runs (spin-polarised): from 2.0 min (52 atoms, 4×4×4 k-mesh) to 18 min (104 atoms, 32 k-points) on 16 vCPUs, summing to 39 h.", "PBEsol+U single point, 3 runs (52 atoms, spin-polarised): from 31 s (3×3×3 k-mesh) to 1.8 min (96 k-points) on 16 vCPUs (Intel Xeon), summing to 3.0 min.", "PBEsol+U search for the lowest filling of the orbitals (52 atoms, 4 k-points, spin-polarised, light settings): 4.0 min on 4 vCPUs (Intel Xeon).", "PBEsol+U relaxation (52 atoms, 3×3×3 k-mesh, spin-polarised, 8 steps): 82 s on 16 vCPUs (Intel Xeon).", "PBEsol+U single point with band energies, 3 runs (52 atoms, 96 k-points, spin-polarised): from 1.8 min (bands at 15 k-points) to 2.9 min (bands at 53 k-points) on 16 vCPUs (Intel Xeon), summing to 6.5 min.", "PBEsol+U DFPT permittivity and Born charges with their ground state (52 atoms, 54 k-points, further k-points of its own for the field's response, spin-polarised): 21 min on 16 vCPUs (Intel Xeon).", "phonopy, phonon spectrum and thermal properties from given force constants (52 atoms): 27 s on 4 vCPUs (Intel Xeon).", "phonopy, phonon density of states from given force constants (52 atoms): 4 s on 4 vCPUs (Intel Xeon).", "phonopy, phonon dispersion from given force constants (52 atoms): 3 s on 4 vCPUs (AMD EPYC).", "Together these used 626 vCPU-hours."]}}